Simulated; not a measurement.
{"formula": "Hf2Cr3Si4", "space_group": "P2_1/c", "property": "Bader charges", "method": {"name": "r²SCAN, with Bader's analysis of the density", "program": "our DFT code", "known_error": "In our tests on over 100 crystals, our DFT code's and VASP's mean charges of an element differed by 0.01 e in the median, and by about 0.3 e at most, in perchlorates, where our DFT code's match a calculation with all the electrons."}, "notes": ["Sites are numbered by element in the order of the structure's list, and are given only where an element's atoms differ by 0.05 e or more.", "A Bader charge is not an oxidation state: in a salt it's usually smaller, and in an alloy it also counts how the atoms share the space.", "Our own script averages the atoms' charges, and gives any maximum of the density on a bond between two like atoms of a non-metal or metalloid to those atoms.", "Electrons between the atoms, as in an electride, count as an atom's unless the density has a maximum there.", "The values leave out spin–orbit coupling.", "The remaining notes are on the crystal's structure and ground state.", "r²SCAN can give a metal moments that are too large, or that the real one lacks, and can choose the wrong order."], "structure": {"cell": {"a": 6.49, "b": 6.48, "c": 6.437, "beta": 109.65}, "sites": [["Hf", "4e", 0.3093, 0.17, 0.439], ["Cr", "2a", 0, 0, 0], ["Cr", "4e", 0.2522, 0.6569, 0.2476], ["Si", "4e", 0.0074, 0.635, 0.8697], ["Si", "4e", 0.4117, 0.5476, 0.6359]], "relaxed_in": "r²SCAN", "starting_structure": "a calculated one from the Alexandria database"}, "values": {"mean_charges_e": {"Hf": 1.45, "Cr": 0.46, "Si": -1.07}, "charges_of_unlike_sites_e": {"Cr1": 0.5, "Cr2": 0.44, "Si1": -0.99, "Si2": -1.15}, "mean_basin_volumes_Å3": {"Hf": 13.5, "Cr": 11.2, "Si": 16.8}}, "ground_state": {"method": "r²SCAN", "program": "our DFT code", "energy_above_hull_meV_per_atom": 0, "magnetic_order": "antiferromagnetic"}, "run_times": {"this_property": ["Our DFT code, r²SCAN single point with Bader charges (36 atoms, 180 k-points, spin-polarised): 2.9 min on 16 vCPUs (AMD EPYC)."]}}